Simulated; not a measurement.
{"formula": "Mg3Ni2Cu", "space_group": "Cmmm", "property": "plasma frequency and Fermi velocity", "method": {"name": "r²SCAN", "program": "The DFT code and BoltzTraP2 26.3.1", "known_error": "In our tests on 28 metals, its plasma frequencies missed the measured ones by 13% in the median and were mostly too high, most of all in the magnets Fe and FeSn, at 1.7 and 2.6 times the measured."}, "notes": ["BoltzTraP2 interpolated the bands from 946 irreducible k-points. The sums over the Fermi surface are at 300 K, without spin–orbit coupling. The plasma frequency is Drude's, unscreened. All electrons are taken to have one mean free path λ, which isn't calculated. Correlations that make electrons heavier are left out."], "structure": {"cell": {"a": 4.359, "b": 13.086, "c": 2.984}, "sites": [["Mg", "2a", 0, 0, 0], ["Mg", "4i", 0, 0.3289, 0], ["Ni", "4j", 0, 0.1639, 0.5], ["Cu", "2c", 0.5, 0, 0.5]], "relaxed_in": "r²SCAN", "starting_structure": "a calculated one from the Alexandria database"}, "values": {"plasma_frequency_eV": 6.06, "rms_fermi_velocity_1e5_m_per_s": 6.69, "resistivity_times_mean_free_path_1e-16_ohm_m2": 9.6, "lowest_plasma_frequency_eV": 4.88, "highest_plasma_frequency_eV": 6.67, "resistivity_times_mean_free_path_along_best_axis_1e-16_ohm_m2": 8.17, "resistivity_times_mean_free_path_along_worst_axis_1e-16_ohm_m2": 12.8}, "ground_state": {"method": "r²SCAN", "program": "dft", "energy_above_hull_meV_per_atom": 67, "magnetic_order": "none"}, "notes_on_the_results": {"notes": ["The plasma frequency is 6.67 eV along a, 6.48 along b and 4.88 along c, with a root mean square of 6.06. On their own k-mesh, these sums have 0.45 states per eV and atom at the Fermi level.", "The resistivity times λ is 8.17 × 10⁻¹⁶ Ω m² along a, 8.92 along b and 12.8 along c, with a harmonic mean of 9.60."]}, "run_times": {"this_property": ["r²SCAN single point with band energies, 3 runs (6 atoms, 486 k-points): from 17 s (bands at 156 k-points) to 25 s (bands at 320 k-points) on 4 vCPUs (AMD EPYC), summing to 66 s.", "r²SCAN single point with band energies, 2 runs (6 atoms, 486 k-points): 8 s (bands at 384 k-points) and 11 s (bands at 946 k-points) on 16 vCPUs (AMD EPYC).", "BoltzTraP2, band interpolation and Boltzmann transport, 3 runs (6 atoms, 5 bands): from 15 s (156 irreducible k-points) to 19 s (946 irreducible k-points) on 4 vCPUs (AMD EPYC), summing to 49 s.", "Together these used 13 vCPU-minutes."]}}